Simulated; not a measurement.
{"formula": "BaCu2Si", "space_group": "R-3m", "property": "surface energy and work function", "of": {"face": "(0 0 0 1)", "termination": "half a plane of Ba, with Cu at 2.50 Å beneath it as cut"}, "method": {"name": "r²SCAN on a slab", "program": "dft", "known_error": "In our r²SCAN tests, work functions were 0.2 eV too low on average and up to 0.7 (37 faces of 16 crystals), and five elements' mean surface energies within 21% of measurement; compounds' are untested."}, "notes": ["The surface stress is rough: in our test on one face of a metal, it went from 0.8 to 1.9 N/m with the mesh and the thickness.", "The cut leaves half of one plane on each side, and a face that ends in a whole plane can have very different values.", "The cut breaks 26.6 Ba–Cu (3.16 to 3.47 Å) and 20.0 Ba–Si (3.71 Å) bonds per nm², for the two new faces together.", "The slab is bare and stoichiometric. A learned potential (PET-OMat) chose its cut and starting positions, from which r²SCAN relaxed it. A reconstruction may have been missed, and no other thickness was tried."], "structure": {"cell": {"a": 4.164, "c": 16.956}, "sites": [["Ba", "3a", 0, 0, 0], ["Cu", "6c", 0, 0, 0.1861], ["Si", "3b", 0, 0, 0.5]], "relaxed_in": "r²SCAN", "starting_structure": "a calculated one from the Alexandria database", "slab": {"atoms": 24, "thickness_A": 17.0, "surface_cell": {"a": 4.16, "b": 7.21, "gamma": 90.0}}}, "values": {"surface_energy_J_per_m2": 0.78, "work_function_eV": 2.19, "tensile_surface_stress_averaged_over_directions_N_per_m": 0.9, "outer_atoms_move_out_from_slab_middle_A": {"Ba": -0.25}}, "ground_state": {"method": "r²SCAN", "program": "dft", "energy_above_hull_meV_per_atom": 0, "magnetic_order": "none"}, "run_times": {"this_property": ["The learned potential PET-OMat, first guess at the structure, which DFT may not use (4 atoms): 9 s on 4 vCPUs (AMD EPYC).", "The learned potential PET-OMat, screening and relaxations of candidate slabs, 3 runs (at most 112 atoms): from 29 s (1 face) to 3.5 min (13 faces) on 16 vCPUs (AMD EPYC), summing to 4.6 min.", "r²SCAN relaxation in a fixed cell, 5 runs (cell with vacuum): from 26 s (24 atoms, 45 k-points, 5 steps) to 62 s (32 atoms, 36 k-points, 5 steps) on 16 vCPUs (AMD EPYC), summing to 3.5 min.", "r²SCAN single point, 8 runs: from 17 s (8 atoms, 1,235 k-points) to 65 s (24 atoms, 104 k-points, cell with vacuum) on 16 vCPUs, summing to 5.1 min.", "r²SCAN single point, 2 runs (4 atoms): 60 s (2,496 k-points) and 78 s (3,211 k-points) on 4 vCPUs (AMD EPYC).", "Together these used 3.7 vCPU-hours.", "These runs were for 5 cuts of its faces together."]}}